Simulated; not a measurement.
{"formula": "Cu2GeF6", "space_group": "P4_2/mnm", "property": "orbital make-up of the electronic states", "method": {"name": "r²SCAN, with Löwdin's projections of the states", "program": "our DFT code", "known_error": "In our tests on 61 crystals, our DFT code and VASP agreed within 0.05 eV on a centre and 1 point on a share nine times in ten, but another choice of orbitals often changes a share by 10 to 60% of itself, and typically moves a centre by 0.1 eV, or by 0.3 for an early metal's d and 0.7 for a metal's p."}, "notes": ["Our DFT code projects the states on free atoms' orbitals, made orthogonal by Löwdin's method, and our own script averages over energy, so counts and shares are approximate.", "A shell's centre is the mean energy of the middle 80% of its filled states, over all its element's atoms, and its marks are the means around their 10% and 90% points. Its count includes its share of the bonds, so a formally empty shell has one too.", "What a shell has below the lowest energy that is counted, as in the 2s bands of N, O and F, is left out, so its count can be short.", "Energies are from the Fermi level, and states are counted down to −12 eV, or −17 for Ge 4s. A shell may have gaps between its marks, so its centre is a mean and needn't be a level. Weight in a distant band can pull a mark far out, and the centre too.", "Densities of states are of both spins, and are converged to about 5%, except beside narrow peaks and in dips. Those at the Fermi level are averaged over about 0.1 eV, so beside a steep edge they take in its tail.", "The rest of the states lies in shells that aren't named, such as most elements' outer s, or in no orbital, as between the atoms. Most metals' empty p shells aren't projected on, so their neighbours' counts and shares take in part of that weight.", "The remaining notes are on the crystal's structure and ground state.", "r²SCAN puts Cu's and Ag's filled d levels too high, so such a compound's gap is typically 1 to 2 eV too narrow, and can close."], "structure": {"cell": {"a": 4.971, "c": 9.049}, "sites": [["Cu", "4e", 0, 0, 0.3527], ["Ge", "2a", 0, 0, 0], ["F", "4f", 0.2567, 0.2567, 0], ["F", "8j", 0.3194, 0.3194, 0.3558]], "relaxed_in": "r²SCAN", "starting_structure": "a calculated one from the Alexandria database"}, "values": {"filled_shells": {"Cu 3d": {"electrons_per_atom": 9.9, "centre_eV": -0.48, "lower_mark_eV": -1.2, "upper_mark_eV": -0.1}, "Ge 4s": {"electrons_per_atom": 0.5, "centre_eV": -11.82, "lower_mark_eV": -11.9, "upper_mark_eV": -6.9}, "Ge 4p": {"electrons_per_atom": 0.7, "centre_eV": -9.05, "lower_mark_eV": -9.5, "upper_mark_eV": -7.1}, "F 2p": {"electrons_per_atom": 5.6, "centre_eV": -7.06, "lower_mark_eV": -9.4, "upper_mark_eV": -5.9}}, "states_at_the_fermi_level_per_eV_per_atom": null, "mean_states_per_eV_per_atom_in_ranges_from_the_fermi_level": {"−1.5 to 0 eV": 1.48, "−0.3 to 0 eV": 2.39, "0 to 0.3 eV": 0.013, "0 to 1.5 eV": 0.035}, "shares_at_the_fermi_level_percent": {"Cu 3d": 93, "F 2p": 6, "the rest": 1}, "states_at_the_fermi_level_per_eV_per_atom_of_its_element": null}, "ground_state": {"method": "r²SCAN", "program": "our DFT code", "energy_above_hull_meV_per_atom": 151, "magnetic_order": "none"}, "notes_on_the_results": {"notes": ["No value is given for the states at the Fermi level, since the states vary too steeply with energy there for an average to describe them.", "Within 1.5 eV of the Fermi level the density of states, per eV and atom and averaged over about 0.1 eV, is highest (3.39) at −0.50 eV. It stays above half of that from −0.62 to −0.08 eV. Unaveraged, it is under 0.002, as in a gap or a very light band, from about −5.41 to −1.16 eV."]}, "run_times": {"this_property": ["Our DFT code, r²SCAN single point with density of states (18 atoms, 196 k-points, 1,352-point k-mesh for the density of states): 26 s on 16 vCPUs (AMD EPYC)."]}}